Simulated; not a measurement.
{"formula": "Ca8As5P", "space_group": "I-4", "property": "electric field gradients and quadrupole couplings", "method": {"name": "r²SCAN+rVV10", "program": "dft", "known_error": "In our tests on 74 crystals, 83 quadrupole couplings of various elements lay typically 10% from the measured ones, and within 25% four times in five, though small ones can be far off."}, "notes": ["The gradients are for atoms at rest. Vzz is the tensor's principal value of largest size. A coupling is the size of eQVzz/h, for the isotope's tabulated quadrupole moment Q (Stone, IAEA, INDC(NDS)-0833, 2021). A site's number counts its element's sites in the structure's order."], "caution": "Some of these results are doubtful; see the notes after them.", "structure": {"cell": {"a": 8.84, "c": 8.869}, "sites": [["Ca", "8g", 0.0693, 0.1838, 0.304], ["Ca", "8g", 0.071, 0.3225, 0.948], ["As", "2a", 0, 0, 0], ["As", "8g", 0.1242, 0.2506, 0.6261], ["P", "2c", 0, 0.5, 0.25]], "relaxed_in": "r²SCAN+rVV10", "starting_structure": "a calculated one from the Alexandria database"}, "values": {"sites": {"Ca1": {"Vzz_1e21_V_per_m2": -0.78, "asymmetry": 0.54, "isotope": "43Ca", "quadrupole_coupling_size_MHz": 0.773, "highest_NQR_line_MHz": 0.16}, "Ca2": {"Vzz_1e21_V_per_m2": -0.89, "asymmetry": 0.02, "isotope": "43Ca", "quadrupole_coupling_size_MHz": 0.874, "highest_NQR_line_MHz": 0.187}, "As1": {"Vzz_1e21_V_per_m2": 4.44, "asymmetry": 0.0, "Vzz_axis": "along c", "isotope": "75As", "quadrupole_coupling_size_MHz": 33.4, "highest_NQR_line_MHz": 16.7}, "As2": {"Vzz_1e21_V_per_m2": 4.82, "asymmetry": 0.45, "Vzz_axis": "at 72° to its shortest bond (to Ca)", "isotope": "75As", "quadrupole_coupling_size_MHz": 36.2, "highest_NQR_line_MHz": 18.7}, "P": {"Vzz_1e21_V_per_m2": 2.09, "asymmetry": 0.0}}}, "ground_state": {"method": "r²SCAN+rVV10", "program": "dft", "energy_above_hull_meV_per_atom": 50, "magnetic_order": "none"}, "notes_on_the_results": {"notes": ["By Löwdin's projections, As1's p orbital along the axis of Vzz holds 1.36 electrons, and the two across it 1.39 each on average; As2's p orbital along the axis of Vzz holds 1.36 electrons, and the two across it 1.40 each on average. These counts move charge from anions to cations, so they compare only between sites with like neighbours, and to about 0.03 electron. In our tests an imbalance of under 0.2 electron followed the gradient poorly.", "At Ca1, Ca2 and P, a coarser mesh of k-points may change the gradient by up to a quarter, or by 0.04 × 10²¹ V/m² where it is small.", "The remaining notes are on the crystal's structure and ground state.", "The ground state's Fermi level lies about 0.6 eV below a gap of about 1.9 eV, with 2 holes between them for every 14 atoms."]}, "run_times": {"this_property": ["r²SCAN+rVV10 single point with electric field gradients, 2 runs (14 atoms): 15 s (256 k-points) and 24 s (500 k-points) on 16 vCPUs (AMD EPYC).", "r²SCAN+rVV10 single point (14 atoms, 256 k-points): 25 s on 16 vCPUs (AMD EPYC).", "Together these used 17 vCPU-minutes."]}}